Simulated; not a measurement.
{"formula": "Mg3Zn", "space_group": "Cmcm", "property": "plasma frequency and Fermi velocity", "method": {"name": "r²SCAN", "program": "The DFT code and BoltzTraP2 26.3.1", "known_error": "In our tests on 28 metals, its plasma frequencies missed the measured ones by 13% in the median and were mostly too high, most of all in the magnets Fe and FeSn, at 1.7 and 2.6 times the measured."}, "notes": ["BoltzTraP2 interpolated the bands from 4487 irreducible k-points. The sums over the Fermi surface are at 300 K, without spin–orbit coupling. The plasma frequency is Drude's, unscreened. All electrons are taken to have one mean free path λ, which isn't calculated. Correlations that make electrons heavier are left out."], "caution": "The crystal's structure or ground state is in some doubt; see the notes after the results.", "structure": {"cell": {"a": 3.22, "b": 10.95, "c": 9.059}, "sites": [["Mg", "4c", 0, 0.0396, 0.25], ["Mg", "8f", 0, 0.3643, 0.0348], ["Zn", "4c", 0, 0.7552, 0.25]], "relaxed_in": "r²SCAN", "starting_structure": "a calculated one from the Alexandria database"}, "values": {"plasma_frequency_eV": 6.18, "rms_fermi_velocity_1e5_m_per_s": 9.18, "resistivity_times_mean_free_path_1e-16_ohm_m2": 12.6, "lowest_plasma_frequency_eV": 5.95, "highest_plasma_frequency_eV": 6.32, "resistivity_times_mean_free_path_along_best_axis_1e-16_ohm_m2": 12.0, "resistivity_times_mean_free_path_along_worst_axis_1e-16_ohm_m2": 13.9}, "ground_state": {"method": "r²SCAN", "program": "dft", "energy_above_hull_meV_per_atom": 10, "magnetic_order": "none"}, "notes_on_the_results": {"notes": ["The plasma frequency is 6.32 eV along a, 6.27 along c and 5.95 along b, with a root mean square of 6.18. On their own k-mesh, these sums have 0.35 states per eV and atom at the Fermi level.", "The resistivity times λ is 12.0 × 10⁻¹⁶ Ω m² along a, 12.1 along c and 13.9 along b, with a harmonic mean of 12.6.", "The remaining notes are on the crystal's structure and ground state.", "The crystal's relaxation moved far from the starting structure.", "Learned potentials relaxed some other structures of this formula and put them higher, and DFT didn't calculate them, so one may still be lower."]}, "run_times": {"this_property": ["r²SCAN single point with band energies (8 atoms, 288 k-points, bands at 96 k-points): 15 s on 4 vCPUs (AMD EPYC).", "r²SCAN single point with band energies, 10 runs (8 atoms, 288 k-points): from 8 s (bands at 238 k-points) to 20 s (bands at 1,572 k-points) on 16 vCPUs (AMD EPYC), summing to 2.1 min.", "BoltzTraP2, band interpolation and Boltzmann transport, 4 runs (8 atoms): from 10 s (5 bands, 96 irreducible k-points) to 29 s (6 bands, 1,572 irreducible k-points) on 4 vCPUs (AMD EPYC), summing to 67 s.", "BoltzTraP2, band interpolation and Boltzmann transport (8 atoms, 6 bands, 4,487 irreducible k-points): 80 s on 32 vCPUs (AMD EPYC).", "Together these used 82 vCPU-minutes."]}}